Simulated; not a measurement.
{"formula": "Sr2ZrF8", "space_group": "C2/m", "property": "Bader charges", "method": {"name": "r²SCAN, with Bader's analysis of the density", "program": "our DFT code", "known_error": "In our tests on over 100 crystals, our DFT code's and VASP's mean charges of an element differed by 0.01 e in the median, and by about 0.3 e at most, in perchlorates, where our DFT code's match a calculation with all the electrons."}, "notes": ["Sites are numbered by element in the order of the structure's list, and are given only where an element's atoms differ by 0.05 e or more.", "A Bader charge is not an oxidation state: in a salt it's usually smaller, and in an alloy it also counts how the atoms share the space.", "Our own script averages the atoms' charges, and gives any maximum of the density on a bond between two like atoms of a non-metal or metalloid to those atoms.", "The remaining notes are on the crystal's structure and ground state.", "The gap of a halide in r²SCAN is typically 25 to 35% too narrow, by our tests."], "values": {"mean_charges_e": {"Sr": 1.74, "Zr": 2.91, "F": -0.8}, "charges_of_unlike_sites_e": {"F1": -0.78, "F2": -0.78, "F3": -0.85, "F4": -0.79}, "mean_basin_volumes_Å3": {"Sr": 15.9, "Zr": 9.6, "F": 13.2}}, "structure": {"cell": {"a": 15.618, "b": 3.863, "c": 5.097, "beta": 106.52}, "sites": [["Sr", "4i", 0.3292, 0, 0.3217], ["Zr", "2a", 0, 0, 0], ["F", "4i", 0.0889, 0, 0.3816], ["F", "4i", 0.1209, 0, 0.9194], ["F", "4i", 0.2718, 0, 0.7425], ["F", "4i", 0.4844, 0, 0.2061]], "relaxed_in": "r²SCAN", "starting_structure": "a calculated one from the Alexandria database"}, "ground_state": {"method": "r²SCAN", "program": "our DFT code", "energy_above_hull_meV_per_atom": 66, "magnetic_order": "none"}, "repeats": [{"of": "Bader's analysis", "report": ["The program critic2 divided VASP's r²SCAN density of our DFT code's structure among the atoms by Bader's method.", "Bader charges, in e, as each element's mean: Sr +1.73, Zr +2.91 and F −0.80.", "Where an element's atoms differ, their charges by site are: F1 −0.78, F2 −0.78, F3 −0.85 and F4 −0.79."]}], "run_times": {"this_property": ["Our DFT code, r²SCAN single point with Bader charges (11 atoms, 240 k-points): 11 s on 4 vCPUs (AMD EPYC)."]}}